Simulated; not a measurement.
{"material": "amorphous SiO₂/largely crystalline HfO₂ with an oxide layer of 75% Ta and 25% B", "family": "dipole layers between amorphous silica and largely crystalline hafnia", "design": {"dopant": "Ta", "codopant": "B", "share": 25}, "added_cations_1e14_per_cm2": {"B": 1.81, "Ta": 5.44}, "method": "Learned potentials made this structure. NEP89 quenched the two films, and PET-MAD relaxed them, and then, with every mass set to 25 u, melted the middle of the stack at 5000 K, held it at 3200 K for 4.5 ps, cooled it to 1400 K in 9 ps and then to 100 K, and relaxed it. r²SCAN at 500 eV (PAW, Γ point, dipole correction) then relaxed it for up to 12 steps, towards 0.12 eV/Å. Atoms tagged 0 stayed where the potentials put them, and those tagged 2 moved as one body. The undoped stacks' and crystalline oxides' values were calculated beforehand in the DFT code, with the same PAW files. A threshold shift is the vacuum step of a blank, which is the same stack with a layer of HfO₂, less this stack's.", "check_against_measurements": "This method missed its check: for six elements, differences between mean shifts were 0.32 V off, where 0.25 was allowed and predicting no change gives 0.44. That supports a large change's direction, and not its size. The other quantities are unchecked.", "limits": "There is no silicon channel, gate metal or fixed charge, and the layer was put at the interface by hand. The potentials have no explicit long-range electrostatics. PET-MAD's energies favour large dipoles more than r²SCAN's do, so it probably exaggerates differences between layers. The slab's free faces can set its gap. The melt's height is fixed by an assumed volume for each oxide, which the added thickness mostly repeats.", "note": "This is one small glass. Its step scatters from glass to glass by 0.6 to 1.2 V, depending on the layer, so only the mean of many is a prediction. A state's shares are as the DFT code divides it among the atoms, and another division would give other shares.", "zero_of_the_shifts": "The blank only adds HfO₂ to HfO₂, which should shift nothing, yet its vacuum step lies 0.26 ± 0.05 V from that of the stack with no layer, for an unknown cause. So the zero of these shifts is unsure by about that much, and those from the blank were mostly more negative than the measured ones. This layer's mean shift is negative from the blank and positive from the stack with no layer, so the calculation doesn't show which way it moves a threshold.", "threshold_shift_of_all_cells_V": {"mean": -0.189, "standard_error": 0.071, "cells": 127, "mean_from_the_stack_with_no_layer": 0.075}, "r2SCAN": {"vacuum_step_hafnia_less_silica_eV": -1.734, "slab_gap_eV": 3.724, "highest_filled_state_shares": {"O": 0.96, "Si": 0.04, "Hf": 0.0, "B": 0.0, "Ta": 0.0}, "lowest_empty_state_shares": {"O": 0.36, "Si": 0.0, "Hf": 0.11, "B": 0.01, "Ta": 0.52}, "threshold_shift_V": 0.352, "largest_force_left_eV_per_angstrom": 0.072, "dopants": {"B": {"effective_coordination_number": 2.97, "oxygen_bond_angstrom": 1.367, "share_of_its_oxygens_on_Si": 0.5, "share_of_its_oxygens_on_Hf": 0.33}, "Ta": {"effective_coordination_number": 5.41, "oxygen_bond_angstrom": 1.951, "share_of_its_oxygens_on_Si": 0.26, "share_of_its_oxygens_on_Hf": 0.59}}, "Si_O_Si_bridges": 41, "oxygens_on_one_Si": 14, "O_O_bonds": 0}, "structure_from_the_learned_potentials": {"cell_angstrom": [10.5, 10.5, 30.0], "elements": "O O O O O O O O Si O Si O O O Si O Si O O Si O Si O O Si Si Si O O O Si O O O Si O Si O O O Si O O O O O O O O Si Si Si Si O Si O O O O Si O O Si O Si O Si O O O Si Si Hf O O Hf Hf O O O O Hf O O O O O Hf O Hf O O O O Hf O O Hf O Hf O Hf O O O O O O Hf O O O O Hf Hf Hf O Hf O O Hf O O O Hf O Hf O O O Hf Hf O O Hf O Hf O O O Hf O Hf O O B O O O B O O O O O O O Ta Ta Ta O O Ta O Ta O O Ta O O", "tags": "00101010110110110010100000011110010101010110100010100010111100111010101121212222121221211112112121121212221122221211212211212212212211211112121111111111111111111111111111", "positions_angstrom": [[5.346, 7.885, 5.786], [6.791, 5.822, 6.187], [10.318, 3.0, 12.061], [0.037, 2.566, 7.002], [8.574, 8.296, 11.949], [3.437, 4.273, 8.421], [6.109, 7.993, 12.437], [1.665, 0.792, 6.034], [3.742, 9.57, 11.63], [6.043, 1.69, 9.821], [1.586, 2.216, 6.796], [9.892, 5.104, 9.947], [7.158, 10.096, 10.816], [2.336, 8.826, 7.533], [7.408, 0.841, 9.799], [1.089, 5.404, 11.802], [7.77, 0.373, 6.635], [4.191, 5.452, 6.163], [7.324, 4.651, 10.281], [1.474, 7.513, 8.009], [5.827, 3.044, 11.971], [8.383, 5.905, 6.456], [7.542, 0.557, 8.231], [5.347, 9.317, 7.983], [9.937, 8.491, 6.246], [5.214, 8.133, 9.098], [2.143, 9.734, 6.172], [10.391, 4.675, 14.068], [3.873, 9.038, 13.151], [4.218, 8.65, 10.311], [9.434, 1.669, 11.828], [5.153, 6.782, 8.182], [8.458, 3.424, 8.322], [4.415, 4.621, 17.441], [2.932, 2.97, 9.236], [4.595, 0.476, 11.691], [5.375, 6.476, 6.585], [4.297, 2.374, 18.522], [8.534, 5.994, 8.082], [2.121, 9.668, 11.463], [9.028, 3.075, 6.824], [7.867, 4.505, 12.892], [1.612, 3.846, 9.826], [8.937, 9.77, 6.336], [0.159, 8.828, 13.362], [9.098, 7.178, 5.71], [3.725, 9.862, 5.731], [1.899, 6.135, 7.23], [8.668, 1.669, 10.404], [8.52, 4.809, 9.192], [7.136, 8.532, 11.258], [2.922, 4.879, 6.99], [5.168, 9.394, 6.354], [10.449, 7.977, 7.701], [9.476, 6.775, 17.483], [0.84, 8.941, 5.468], [6.64, 7.831, 9.881], [8.296, 1.412, 12.982], [10.448, 0.426, 11.84], [0.687, 4.172, 12.778], [6.382, 10.398, 5.921], [2.355, 1.893, 8.183], [1.018, 10.021, 12.615], [3.709, 2.493, 10.501], [6.71, 4.436, 11.782], [8.192, 1.866, 6.127], [5.081, 1.902, 11.084], [2.261, 3.598, 6.199], [1.473, 6.778, 9.523], [8.988, 4.465, 5.972], [0.971, 5.313, 10.18], [9.084, 8.339, 13.516], [3.975, 2.376, 24.107], [6.478, 9.79, 18.434], [2.686, 4.129, 24.477], [4.699, 0.245, 17.974], [1.31, 4.128, 23.008], [0.187, 9.378, 22.711], [7.967, 5.871, 22.517], [7.962, 9.373, 22.516], [3.203, 1.249, 16.7], [3.972, 9.376, 24.108], [4.711, 6.699, 13.894], [5.44, 5.877, 22.71], [5.126, 7.626, 24.528], [6.748, 4.11, 20.879], [2.713, 9.376, 22.525], [4.179, 8.57, 15.015], [9.677, 5.999, 18.95], [0.299, 3.988, 19.271], [6.942, 0.705, 20.89], [7.931, 7.625, 24.469], [4.055, 4.16, 20.347], [7.527, 0.607, 16.283], [1.309, 7.629, 23.009], [9.23, 4.167, 20.574], [2.681, 0.626, 24.479], [2.958, 9.112, 20.406], [1.41, 9.267, 18.971], [3.977, 5.876, 24.105], [6.978, 2.587, 18.778], [6.561, 4.128, 23.002], [2.491, 6.568, 18.674], [10.372, 7.629, 24.532], [5.128, 4.127, 24.53], [2.683, 7.629, 24.481], [1.527, 4.207, 20.78], [1.667, 7.558, 20.978], [9.22, 9.376, 24.1], [2.717, 5.88, 22.524], [0.19, 2.378, 22.711], [5.436, 9.378, 22.712], [4.241, 7.606, 20.61], [9.222, 2.377, 24.101], [5.658, 4.016, 19.027], [5.014, 5.698, 15.714], [5.123, 0.628, 24.532], [3.105, 2.242, 20.386], [7.93, 0.629, 24.465], [10.37, 0.627, 24.529], [7.156, 9.1, 16.408], [1.782, 2.27, 18.875], [7.933, 4.13, 24.478], [7.231, 7.632, 20.784], [6.553, 0.628, 23.0], [7.964, 2.385, 22.517], [7.551, 9.485, 20.119], [0.193, 5.879, 22.716], [10.375, 4.126, 24.531], [1.514, 0.667, 20.83], [1.307, 0.628, 23.007], [9.222, 5.875, 24.103], [9.818, 2.151, 19.304], [1.539, 4.353, 17.625], [6.556, 7.628, 22.999], [3.696, 9.071, 18.288], [3.068, 6.045, 20.527], [2.372, 9.357, 15.895], [0.554, 0.493, 17.286], [2.715, 2.374, 22.525], [7.992, 5.797, 20.281], [5.438, 2.378, 22.712], [8.062, 2.441, 20.381], [6.768, 5.622, 18.77], [8.411, 8.007, 17.576], [5.511, 6.786, 12.768], [3.277, 7.05, 16.123], [4.02, 0.438, 20.096], [8.823, 6.866, 14.117], [2.442, 3.465, 14.614], [0.408, 7.451, 17.048], [3.504, 4.021, 15.298], [1.7, 2.679, 15.504], [2.139, 3.611, 13.326], [6.682, 4.933, 15.26], [9.076, 5.611, 16.459], [1.86, 0.348, 13.765], [2.179, 7.919, 17.47], [8.577, 5.021, 14.664], [1.596, 0.619, 15.641], [5.172, 9.99, 16.08], [8.608, 3.082, 15.279], [0.45, 0.464, 19.152], [8.235, 9.318, 14.56], [2.964, 3.254, 17.175], [10.255, 0.767, 15.01], [5.86, 7.574, 15.976], [8.528, 1.31, 14.88], [9.359, 10.12, 19.712], [5.679, 5.67, 12.012]]}, "structure_after_r2SCAN": {"cell_angstrom": [10.5, 10.5, 30.0], "elements": "O O O O O O O O Si O Si O O O Si O Si O O Si O Si O O Si Si Si O O O Si O O O Si O Si O O O Si O O O O O O O O Si Si Si Si O Si O O O O Si O O Si O Si O Si O O O Si Si Hf O O Hf Hf O O O O Hf O O O O O Hf O Hf O O O O Hf O O Hf O Hf O Hf O O O O O O Hf O O O O Hf Hf Hf O Hf O O Hf O O O Hf O Hf O O O Hf Hf O O Hf O Hf O O O Hf O Hf O O B O O O B O O O O O O O Ta Ta Ta O O Ta O Ta O O Ta O O", "tags": "00101010110110110010100000011110010101010110100010100010111100111010101121212222121221211112112121121212221122221211212211212212212211211112121111111111111111111111111111", "positions_angstrom": [[5.346, 7.885, 5.786], [6.791, 5.822, 6.187], [10.466, 2.957, 12.015], [0.037, 2.566, 7.002], [8.678, 8.334, 11.824], [3.437, 4.273, 8.421], [6.224, 8.031, 12.411], [1.665, 0.792, 6.034], [3.782, 9.587, 11.567], [6.08, 1.748, 9.815], [1.586, 2.216, 6.796], [9.891, 5.102, 9.956], [7.188, 10.148, 10.806], [2.336, 8.826, 7.533], [7.439, 0.89, 9.785], [1.134, 5.417, 11.776], [7.77, 0.373, 6.635], [4.191, 5.452, 6.163], [7.327, 4.608, 10.252], [1.474, 7.513, 8.009], [5.846, 3.057, 11.989], [8.383, 5.905, 6.456], [7.542, 0.557, 8.231], [5.347, 9.317, 7.983], [9.937, 8.491, 6.246], [5.214, 8.133, 9.098], [2.143, 9.734, 6.172], [10.58, 4.571, 14.05], [3.916, 9.018, 13.064], [4.239, 8.621, 10.302], [9.513, 1.676, 11.783], [5.153, 6.782, 8.182], [8.458, 3.424, 8.322], [4.703, 4.57, 17.294], [2.932, 2.97, 9.236], [4.635, 0.49, 11.652], [5.375, 6.476, 6.585], [4.636, 2.321, 18.319], [8.534, 5.994, 8.082], [2.178, 9.697, 11.327], [9.028, 3.075, 6.824], [7.994, 4.427, 12.824], [1.605, 3.844, 9.812], [8.937, 9.77, 6.336], [0.311, 8.789, 13.227], [9.098, 7.178, 5.71], [3.725, 9.862, 5.731], [1.899, 6.135, 7.23], [8.704, 1.711, 10.386], [8.52, 4.809, 9.192], [7.213, 8.577, 11.197], [2.922, 4.879, 6.99], [5.168, 9.394, 6.354], [10.449, 7.977, 7.701], [9.732, 6.804, 17.362], [0.84, 8.941, 5.468], [6.671, 7.87, 9.846], [8.41, 1.448, 12.974], [10.478, 0.396, 11.751], [0.837, 4.133, 12.715], [6.382, 10.398, 5.921], [2.355, 1.893, 8.183], [1.095, 10.023, 12.49], [3.729, 2.512, 10.494], [6.784, 4.408, 11.767], [8.192, 1.866, 6.127], [5.107, 1.931, 11.07], [2.261, 3.598, 6.199], [1.47, 6.785, 9.519], [8.988, 4.465, 5.972], [0.974, 5.319, 10.161], [9.244, 8.299, 13.367], [4.413, 2.317, 23.931], [6.734, 9.74, 18.29], [3.124, 4.07, 24.301], [4.997, 0.218, 17.788], [1.748, 4.069, 22.832], [0.626, 9.32, 22.535], [8.405, 5.812, 22.341], [8.4, 9.314, 22.34], [3.478, 1.209, 16.514], [4.41, 9.317, 23.932], [4.843, 6.696, 13.81], [5.879, 5.818, 22.534], [5.564, 7.567, 24.352], [7.119, 4.032, 20.694], [3.152, 9.318, 22.349], [4.398, 8.554, 14.884], [9.992, 5.982, 18.786], [0.654, 3.946, 19.122], [7.344, 0.629, 20.711], [8.37, 7.566, 24.293], [4.442, 4.111, 20.162], [7.734, 0.565, 16.209], [1.747, 7.57, 22.833], [9.588, 4.122, 20.392], [3.119, 0.568, 24.303], [3.334, 9.071, 20.219], [1.724, 9.214, 18.838], [4.416, 5.817, 23.929], [7.334, 2.513, 18.591], [6.999, 4.069, 22.826], [2.76, 6.531, 18.521], [10.81, 7.57, 24.356], [5.566, 4.068, 24.354], [3.122, 7.57, 24.305], [1.917, 4.131, 20.608], [2.065, 7.505, 20.809], [9.658, 9.317, 23.924], [3.156, 5.821, 22.348], [0.628, 2.32, 22.535], [5.874, 9.32, 22.536], [4.62, 7.559, 20.38], [9.66, 2.319, 23.925], [6.024, 3.951, 18.828], [5.221, 5.684, 15.602], [5.562, 0.569, 24.356], [3.476, 2.211, 20.205], [8.368, 0.57, 24.289], [10.809, 0.568, 24.353], [7.396, 9.044, 16.284], [2.139, 2.224, 18.702], [8.371, 4.071, 24.302], [7.592, 7.574, 20.626], [6.992, 0.569, 22.824], [8.402, 2.326, 22.341], [7.897, 9.404, 19.896], [0.631, 5.82, 22.54], [10.813, 4.067, 24.355], [1.892, 0.626, 20.667], [1.745, 0.569, 22.831], [9.66, 5.816, 23.927], [10.182, 2.112, 19.161], [1.843, 4.304, 17.454], [6.994, 7.569, 22.823], [3.986, 9.037, 18.104], [3.454, 6.006, 20.333], [2.601, 9.339, 15.747], [0.85, 0.462, 17.155], [3.154, 2.315, 22.349], [8.339, 5.744, 20.104], [5.876, 2.32, 22.536], [8.416, 2.377, 20.195], [7.1, 5.572, 18.602], [8.671, 8.033, 17.562], [5.645, 6.808, 12.699], [3.527, 7.034, 16.006], [4.379, 0.399, 19.919], [9.033, 6.791, 13.88], [2.691, 3.457, 14.45], [0.65, 7.47, 16.895], [3.774, 4.001, 15.115], [1.984, 2.653, 15.352], [2.339, 3.62, 13.178], [6.88, 4.915, 15.15], [9.252, 5.701, 16.31], [1.976, 0.358, 13.607], [2.43, 7.898, 17.334], [8.761, 5.007, 14.559], [1.832, 0.604, 15.487], [5.44, 9.963, 15.904], [8.801, 3.097, 15.309], [0.792, 0.428, 19.015], [8.438, 9.228, 14.474], [3.259, 3.2, 16.999], [10.456, 0.787, 14.94], [6.104, 7.542, 15.848], [8.728, 1.346, 14.855], [9.704, 10.077, 19.546], [5.829, 5.702, 11.953]]}, "run_times": ["melt and quench of 2 cells with the learned potential PET-MAD, 64 runs (170 atoms): 2,229 to 7,857 s each on 4 vCPUs (AMD EPYC, Intel Xeon).", "r²SCAN relaxation, 128 runs (170 atoms): 117 to 1,176 s each on 16 vCPUs (AMD EPYC, Intel Xeon).", "HSE06 single point, 4 runs (170 atoms): 427 to 1,407 s each on 16 vCPUs (AMD EPYC, Intel Xeon)."]}